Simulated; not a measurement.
{"formula": "RbLi2YBr6", "space_group": "R3", "property": "orbital make-up of the electronic states", "method": {"name": "r²SCAN+rVV10, with Löwdin's projections of the states", "program": "our DFT code", "known_error": "In our tests on 61 crystals, our DFT code and VASP agreed within 0.05 eV on a centre and 1 point on a share nine times in ten, but another choice of orbitals often changes a share by 10 to 60% of itself, and typically moves a centre by 0.1 eV, or by 0.3 for an early metal's d and 0.7 for a metal's p."}, "notes": ["Our DFT code projects the states on free atoms' orbitals, made orthogonal by Löwdin's method, and our own script averages over energy, so counts and shares are approximate.", "A shell's centre is the mean energy of the middle 80% of its filled states, over all its element's atoms, and its marks are the means around their 10% and 90% points. Its count includes its share of the bonds, so a formally empty shell has one too.", "Energies are from the valence-band top, and states are counted down to −17 eV. A shell may have gaps between its marks, so its centre is a mean and needn't be a level. Weight in a distant band can pull a mark far out, and the centre too.", "The shares of the highest filled and the lowest empty state are means over any states that are degenerate with them. Those within 0.3 eV can differ, since a flatter band nearby can outweigh that state.", "The rest of the states lies in shells that aren't named, such as most elements' outer s, or in no orbital, as between the atoms. Most metals' empty p shells aren't projected on, so their neighbours' counts and shares take in part of that weight.", "The d shell of Y is wide enough to take in part of the neighbours' states, so its weight in the filled states can be too high.", "These states are calculated without spin–orbit coupling, which would split Br 4p and Rb 4p.", "The remaining notes are on the crystal's structure and ground state.", "The gap of a halide in r²SCAN+rVV10 is typically 25 to 35% too narrow, by our tests."], "structure": {"cell": {"a": 7.213, "c": 19.525}, "sites": [["Rb", "3a", 0, 0, 0], ["Li", "3a", 0, 0, 0.2155], ["Li", "3a", 0, 0, 0.7266], ["Y", "3a", 0, 0, 0.5336], ["Br", "9b", 0.0054, 0.3478, 0.4665], ["Br", "9b", 0.1064, 0.7686, 0.2951]], "relaxed_in": "r²SCAN+rVV10", "starting_structure": "a calculated one from the Alexandria database"}, "values": {"filled_shells": {"Rb 4p": {"electrons_per_atom": 6.0, "centre_eV": -8.87, "lower_mark_eV": -8.9, "upper_mark_eV": -8.8}, "Y 4d": {"electrons_per_atom": 1.6, "centre_eV": null, "lower_mark_eV": null, "upper_mark_eV": -0.8}, "Br 4p": {"electrons_per_atom": 5.6, "centre_eV": -1.19, "lower_mark_eV": -2.4, "upper_mark_eV": -0.2}}, "shares_within_0.3_eV_of_the_valence_band_top_percent": {"Br 4p": 98, "Y 4d": 1, "the rest": 1}, "shares_within_0.3_eV_of_the_conduction_band_bottom_percent": {"Y 4d": 83, "Br 4p": 9, "the rest": 8}, "shares_of_the_highest_filled_state_percent": {"Br 4p": 98, "Y 4d": 1, "the rest": 1}, "shares_of_the_lowest_empty_state_percent": {"Y 4d": 82, "Br 4p": 8, "the rest": 11}}, "ground_state": {"method": "r²SCAN+rVV10", "program": "our DFT code", "energy_above_hull_meV_per_atom": 44, "magnetic_order": "none"}, "notes_on_the_results": {"notes": ["Part of Y 4d lies far down, among the s bands, which pull its lower mark down to −12.7 eV, and can pull its centre too, which comes out at −2.76 eV, so neither is given as a value.", "The highest energy at which Rb 4p holds most of the states is −8.81 eV, and the next band begins 5.90 eV above that."]}, "run_times": {"this_property": ["Our DFT code, r²SCAN+rVV10 single point with density of states (10 atoms, 5×5×5 k-mesh, 10×10×10 k-mesh for the density of states): 36 s on 16 vCPUs (Intel Xeon)."]}}